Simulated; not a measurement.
{"formula": "SrIn2P2", "space_group": "P6_3/mmc", "property": "point defect", "of": {"defect": "Se on P's site"}, "method": {"name": "HSE06 supercell at one k-point, with the atoms held where r²SCAN+rVV10 left them after a search in PBEsol, and corrected for its size", "program": "VASP 6.6.1, with our DFT code for the band gap and the permittivities, and pydefect 0.10.1 for the correction", "known_error": "Twenty donors' levels were 0.13 eV from measured ones on average, but the eight deeper than 0.1 eV were 0.3 off and the worst 1.2."}, "notes": ["Charges from +1 to −1 were calculated, in a supercell of 70 atoms whose images lie 10.9 Å apart. There, at one mean-value k-point, away from Γ, VASP relaxed ten defect structures with PBEsol, and then, with r²SCAN+rVV10, the best at each charge that the defect held. A relaxation stops, often at its first step in the second functional, once it is predicted to gain under 4 meV more in the first or 8 meV in the second, and that gain is counted. One that runs out of steps may have up to 50 meV left. The size correction (after Kumagai and Oba) uses a static permittivity of 14.6 to 17.9 by axis.", "Only the nearest neighbours are listed, so longer bonds may be left out."], "caution": "Some of these results are doubtful; see the notes after them.", "values": {"host_band_gap_eV": 1.02, "stable_charges": [1, 0], "further_charges_may_be_stable": true, "transition_levels": [{"charges": "+1/0", "above_valence_band_eV": null, "below_conduction_band_eV": null}]}, "structure": {"cell": {"a": 4.105, "c": 17.855}, "sites": [["Sr", "2a", 0, 0, 0], ["In", "4f", "1/3", "2/3", 0.1722], ["P", "4f", "1/3", "2/3", 0.6087]], "relaxed_in": "r²SCAN+rVV10", "starting_structure": "a measured one from the Crystallography Open Database"}, "ground_state": {"method": "r²SCAN+rVV10", "program": "our DFT code", "energy_above_hull_meV_per_atom": 0, "magnetic_order": "none"}, "notes_on_the_results": {"notes": ["VASP then ran HSE06 on three of the defect's structures and on the perfect cell, with the atoms held. Those are the states that were stable in r²SCAN or might become so, and the hybrid hasn't tested any other charge. The valence-band top is the perfect cell's highest level, moved by r²SCAN's step from its k-point to the true top, and the gap of 1.0 eV is HSE06's by our DFT code.", "As the Fermi level rises through the gap, the defect's charge goes from +1 to 0. (+1/0) isn't settled: at a charge of 0, the search for a trapped electron found only one that has at most a quarter of its orbital on any one atom, and whose depth this method can't give. It isn't known whether the defect can turn negative.", "Counting from the valence-band top, the study from r²SCAN+rVV10's energies, in the same gap, has (+1/0) not settled.", "At a charge of +1, it has 3 In at 2.80 Å and 3 Sr at 3.17 Å, where P had 3 In at 2.63 Å and 3 Sr at 3.06 Å.", "These further numbers aren't settled. By HSE06's own states, at +1, 0 and −1, (+1/0) lies 0.09 eV inside the conduction band.", "The remaining notes are on the crystal's structure and ground state.", "Learned potentials relaxed some other structures of this formula and put them higher, and DFT didn't calculate them, so one may still be lower.", "At its size, the gap in r²SCAN+rVV10 is typically 20 to 40% too narrow, by our tests, and can be under half the real one."]}, "run_times": {"this_property": ["Our DFT code, r²SCAN single point, 2 runs (10 atoms): 7 s (72 k-points) and 9 s (243 k-points) on 4 vCPUs (AMD EPYC).", "Our DFT code, r²SCAN single point with band energies, 3 runs (10 atoms): from 9 s (128 k-points, bands at 13 k-points) to 19 s (128 k-points, bands at 66 k-points) on 4 vCPUs (AMD EPYC), summing to 38 s.", "Our DFT code, HSE06 single point with band energies (10 atoms, 98 k-points, bands at 1 k-point): 42 s on 16 vCPUs (AMD EPYC).", "Our DFT code, r²SCAN DFPT Γ-point phonons, permittivity and Born charges with their ground state (10 atoms, 128 k-points, further k-points of its own for the field's response): 60 s on 16 vCPUs (AMD EPYC).", "pydefect, finite-size charge corrections, 26 runs: 2 to 4 s each on 4 vCPUs, summing to 68 s.", "Its runs, timed or not, include those on the perfect crystal, and the semilocal search for the defect's structures."]}}